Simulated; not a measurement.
{"formula": "LiPuSnCl6", "space_group": "P-31c", "property": "refractive index and optical absorption", "method": {"name": "r²SCAN+rVV10 by independent particles, moved to HSE06's gap, without excitons, local fields, phonons or spin–orbit coupling", "program": "dft", "known_error": "We have no test on magnets, and in our tests on 54 other crystals with direct gaps over 1.2 eV, it missed the refractive index measured below the gap by 3% on average."}, "notes": ["Spin–orbit coupling, which is left out, splits a partly filled f shell, and may change the gap and this spectrum markedly.", "The onsets share the error of HSE06's gap. We have no test on such magnets, and in our tests on four magnetic dioxides of actinides HSE06 missed the measured gap by 0.3 eV on average.", "The remaining notes are on the crystal's structure and ground state.", "A partly filled 5f shell has several states in r²SCAN, and a calculation can end in one that is up to 0.1 eV per atom above the lowest, with another gap and another ranking of the magnetic orders.", "r²SCAN puts the filled 5f levels of plutonium too high and the empty ones too low, so the real gap may be much wider than r²SCAN's, as it was by 1.5 to 2 eV in our tests of three dioxides.", "With spin–orbit coupling a gap in r²SCAN+rVV10 is usually too narrow, so it needn't be nearer the real one than the gap without.", "r²SCAN+rVV10 can choose the wrong magnetic order, or give one to a crystal that really has none."], "caution": "Some of these results are doubtful; see the notes after them.", "structure": {"cell": {"a": 6.741, "c": 12.185}, "sites": [["Li", "2c", "1/3", "2/3", 0.25], ["Pu", "2d", "2/3", "1/3", 0.25], ["Sn", "2b", 0, 0, 0], ["Cl", "12i", 0.0182, 0.3592, 0.129]], "relaxed_in": "r²SCAN+rVV10", "starting_structure": "a calculated one from the Alexandria database"}, "values": {"refractive_index_at_long_wavelengths": 1.85, "electronic_permittivity": 3.41, "refractive_index_at_589_nm": 1.88, "refractive_index_at_589_nm_by_polarisation": {"across c": 1.89, "along c": 1.87}, "birefringence_at_long_wavelengths": 0.022, "birefringence_at_589_nm": 0.022, "abbe_number": 31, "onset_of_direct_absorption_at_1_per_μm_eV": 3.54, "onset_above_band_gap_eV": 0.24, "onset_of_direct_absorption_at_10_per_μm_eV": 5.28, "direct_absorption_at_589_nm_per_μm": 0, "efficiency_of_an_ideal_solar_cell_0.5_μm_thick_by_direct_absorption_percent": 0.9}, "ground_state": {"method": "r²SCAN+rVV10", "program": "dft", "energy_above_hull_meV_per_atom": 62, "magnetic_order": "ferromagnetic", "kind_of_order_is_decided_in_this_method": false}, "notes_on_the_results": {"notes": ["Every transition is moved up by 2.24 eV, which makes the least direct gap 3.31 eV, as in HSE06. That is also its band gap, to within 0.02 eV.", "The transition across r²SCAN+rVV10's least direct gap, at M, is forbidden or nearly so: its Kane energy 2|p|²/m is under 0.01 eV. No transition at that point up to 3.0 eV higher has a mean Kane energy of 1 eV.", "Some polarisation reaches 1 per μm at 3.49 eV, and at 3.57 eV all of them do, a spread of 0.08 eV. By axis, it is first reached at 3.53 eV across c and 3.56 eV along c.", "Up to 10 eV, the mean ε₂, smoothed by 0.1 eV, has peaks of 0.15 at 3.6 eV, 5.3 at 6.7 eV and 5.2 at 8.5 eV.", "The shift exceeds the gap that it corrects, so the strength of the absorption near the edge is uncertain. Where that absorption is strong, the index is uncertain too, even at long wavelengths. In a magnet one shift for all transitions is crude, and those within an ion's own shell, which colour many such crystals, are missing. Its magnetic order, with its orbitals, has less symmetry than the given structure, and so adds to any difference between polarisations. Domains, or warmth, would average that part out. With Pu, spin–orbit coupling could lower the edge by anything from almost nothing to about 1.2 eV, and no value from this spectrum is corrected for that. If p, d or f levels of Pu form a band edge, spin–orbit coupling mixes them, which can brighten a weak or forbidden transition, though not one that parity forbids, and can shrink the spread between polarisations. r²SCAN+rVV10 misplaces the f levels of Pu, so the transitions from or to them are unreliable.", "The order of its spins splits polarisations that the given structure makes alike, so the spread of the onsets is unsure, and the birefringence may owe something to that order.", "The remaining notes are on the crystal's structure and ground state.", "The ground state's moments on plutonium are the spins alone, without the orbital moments that spin–orbit coupling brings. The real moments on plutonium, and their order, may be quite different, or they may vanish.", "The magnetic order is undecided, since the lowest states are too close to rank with confidence.", "A distortion to a lower symmetry strains the crystal by up to 0.5%, which is averaged out in the structure that is given."]}, "run_times": {"this_property": ["HSE06 single point with band energies, 2 runs (18 atoms, 18 k-points, bands at 5 k-points, spin-polarised): 10 to 12 min each on 16 vCPUs (Intel Xeon).", "PBEsol+U single point, 2 runs (18 atoms, 12 k-points, spin-polarised): 22 to 62 s each on 4 vCPUs (Intel Xeon).", "PBEsol+U search for the lowest filling of the orbitals (18 atoms, 12 k-points, spin-polarised, light settings): 2.5 min on 4 vCPUs (Intel Xeon).", "r²SCAN+rVV10 single point with independent-particle optics, 2 runs (18 atoms, 96 k-points, spin-polarised): 71 s (1 k-point for the optics, 52 empty bands) and 20 min (110 empty bands, k·p interpolation between the k-points) on 16 vCPUs.", "Together these used 12 vCPU-hours."]}}